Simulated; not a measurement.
{"formula": "Cs2CdCl4", "space_group": "I4/mmm", "property": "band gap under pressure", "method": {"name": "r²SCAN+rVV10, from cells of slightly less and more volume with the shape and atoms relaxed, at 0 K", "program": "dft", "known_error": "In our tests of r²SCAN on nine mostly stiff crystals without moments, the gap's dE/d ln V was on average 1.0 eV from the measured one and its dE/dP 7 meV per GPa, though a soft crystal's error per GPa can be many times that."}, "notes": ["The remaining notes are on the crystal's structure and ground state.", "The gap of a halide in r²SCAN+rVV10 is typically 25 to 35% too narrow, by our tests."], "caution": "Some of these results are doubtful; see the notes after them.", "structure": {"cell": {"a": 5.232, "c": 16.853}, "sites": [["Cs", "4e", 0, 0, 0.358], ["Cd", "2a", 0, 0, 0], ["Cl", "4c", 0, 0.5, 0], ["Cl", "4e", 0, 0, 0.1545]], "relaxed_in": "r²SCAN+rVV10", "starting_structure": "a measured one from the Crystallography Open Database"}, "values": {"gap_slope_with_pressure_meV_per_GPa": 10.6, "gap_slope_with_log_volume_eV": -0.25, "least_direct_gap_slope_with_log_volume_eV": -2.52, "hydrostatic_bulk_modulus_GPa": 23.6}, "ground_state": {"method": "r²SCAN+rVV10", "program": "dft", "energy_above_hull_meV_per_atom": 0, "band_gap_eV": 3.82, "magnetic_order": "none"}, "notes_on_the_results": {"notes": ["With 2% less and more volume (steps of 0.02 in ln V), and the shape and atoms relaxed, the pressure changes by +0.50 and −0.45 GPa, which is a bulk modulus of 23.6 GPa. Each 1% of volume changes a by 0.35% and c by 0.31%.", "The r²SCAN+rVV10 gap changes by +5 meV when squeezed and by −5 meV when stretched, so dE/d ln V is −0.25 eV and dE/dP is 10.6 meV per GPa.", "The least direct gap changes by +52 meV when squeezed and by −48 meV when stretched, so its dE/d ln V is −2.52 eV and its dE/dP is 106.7 meV per GPa.", "A slope of under 1 eV in the volume is within the method's error, so even its sign is unsure.", "The remaining notes are on the crystal's structure and ground state.", "Learned potentials relaxed some other structures of this formula and put them higher, and DFT didn't calculate them, so one may still be lower."]}, "run_times": {"this_property": ["r²SCAN+rVV10 relaxation in a fixed cell, 5 runs (7 atoms, 147 k-points): from 13 s (2 steps) to 19 s (4 steps) on 4 vCPUs (AMD EPYC), summing to 77 s.", "r²SCAN+rVV10 single point with band energies, 3 runs (7 atoms, 36 k-points): from 7 s (bands at 18 k-points) to 9 s (bands at 30 k-points) on 4 vCPUs (AMD EPYC), summing to 24 s.", "Together these used 6.7 vCPU-minutes."]}}